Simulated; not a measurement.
{"formula": "Li2ScPuTe4", "space_group": "P2/m", "property": "electric field gradients and quadrupole couplings", "method": {"name": "r²SCAN+rVV10", "program": "dft", "known_error": "In our tests on 74 crystals, none a known magnet or with a U, 83 quadrupole couplings lay typically 10% from the measured ones, but small ones can be far off, and in four salts with nearly degenerate d orbitals Fe's Mössbauer splittings were mostly 1.6 to 3 times too large."}, "notes": ["The gradients are for atoms at rest. Vzz is the tensor's principal value of largest size. A coupling is the size of eQVzz/h, for the isotope's tabulated quadrupole moment Q (Stone, IAEA, INDC(NDS)-0833, 2021). A site's number counts its element's sites in the structure's order.", "Spin–orbit coupling is left out, which can move the gradients at and beside Pu and Te. In our tests it moved some heavy elements' by next to nothing, and Bi's in Bi₂Se₃ by over half.", "The gradients are those of the magnetic state, whose order, uneven filling of the orbitals or slight distortion can give a site a gradient or an asymmetry that the structure's symmetry forbids. Where it makes a site's atoms differ, the largest is given. An NQR line leaves out the hyperfine field of that order, which would split it.", "The remaining notes are on the crystal's structure and ground state.", "A partly filled 5f shell has several states in r²SCAN, and a calculation can end in one that is up to 0.1 eV per atom above the lowest, with another gap and another ranking of the magnetic orders.", "With moments on an open 5f shell, the gap in r²SCAN+rVV10 was typically one to two thirds of HSE06's in our tests, both without spin–orbit coupling, which may narrow them.", "r²SCAN+rVV10 can choose the wrong magnetic order, or give one to a crystal that really has none."], "caution": "The crystal's structure or ground state is in some doubt; see the notes after the results.", "values": {"sites": {"Li1": {"Vzz_1e21_V_per_m2": -0.009, "asymmetry": 0.72, "isotope": "7Li", "quadrupole_coupling_size_MHz": 0.0085, "highest_NQR_line_MHz": 0.0046}, "Li2": {"Vzz_1e21_V_per_m2": 0.007, "asymmetry": 0.24, "isotope": "7Li", "quadrupole_coupling_size_MHz": 0.0065, "highest_NQR_line_MHz": 0.0033}, "Sc": {"Vzz_1e21_V_per_m2": -0.45, "asymmetry": 0.03, "Vzz_axis": "at 19° to its shortest bond (to Te)", "isotope": "45Sc", "quadrupole_coupling_size_MHz": 2.38, "highest_NQR_line_MHz": 0.51}, "Pu": {"Vzz_1e21_V_per_m2": null}, "Te1": {"Vzz_1e21_V_per_m2": -9.24, "asymmetry": 0.31}, "Te2": {"Vzz_1e21_V_per_m2": 6.27, "asymmetry": 0.29}}}, "structure": {"cell": {"a": 7.36, "b": 4.276, "c": 7.479, "beta": 109.43}, "sites": [["Li", "1a", 0, 0, 0], ["Li", "1f", 0, 0.5, 0.5], ["Sc", "1e", 0.5, 0.5, 0], ["Pu", "1g", 0.5, 0, 0.5], ["Te", "2m", 0.2533, 0, 0.7661], ["Te", "2n", 0.2448, 0.5, 0.2325]], "relaxed_in": "r²SCAN+rVV10", "starting_structure": "a calculated one from the Alexandria database"}, "ground_state": {"method": "r²SCAN+rVV10", "program": "dft", "energy_above_hull_meV_per_atom": 25, "magnetic_order": "antiferromagnetic"}, "notes_on_the_results": {"notes": ["In 10²¹ V/m², Vzz comes out as +7.11 (asymmetry 0.14) at Pu. That isn't given as a value, since the f shell may be partly filled, and this calculation can't be relied on for which of its orbitals are filled.", "The remaining notes are on the crystal's structure and ground state.", "The ground state's moments on plutonium are the spins alone, without the orbital moments that spin–orbit coupling brings. The real moments on plutonium, and their order, may be quite different, or they may vanish.", "In rougher runs, whose k-points may differ, another magnetic order lies only 2.0 meV per Pu above the one that is given, and has a gap in r²SCAN+rVV10 that is about 0.3 eV narrower."]}, "run_times": {"this_property": ["r²SCAN+rVV10 single point with electric field gradients (16 atoms, 105 k-points, spin-polarised): 5.6 min on 16 vCPUs (Intel Xeon)."]}}